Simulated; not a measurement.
{"formula": "Y2Pd9In", "space_group": "P4/mmm", "property": "Bader charges", "method": {"name": "r²SCAN, with Bader's analysis of the density", "program": "our DFT code", "known_error": "In our tests on over 100 crystals, our DFT code's and VASP's mean charges of an element differed by 0.01 e in the median, and by about 0.3 e at most, in perchlorates, where our DFT code's match a calculation with all the electrons."}, "notes": ["Sites are numbered by element in the order of the structure's list, and are given only where an element's atoms differ by 0.05 e or more.", "A Bader charge is not an oxidation state: in a salt it's usually smaller, and in an alloy it also counts how the atoms share the space.", "Our own script averages the atoms' charges, and gives any maximum of the density on a bond between two like atoms of a non-metal or metalloid to those atoms.", "Electrons between the atoms, as in an electride, count as an atom's unless the density has a maximum there."], "values": {"mean_charges_e": {"Y": 1.73, "Pd": -0.48, "In": 0.83}, "charges_of_unlike_sites_e": {"Pd1": -0.28, "Pd2": -0.56, "Pd3": -0.57, "Pd4": -0.44}, "mean_basin_volumes_Å3": {"Y": 13.1, "Pd": 17.8, "In": 14.8}}, "structure": {"cell": {"a": 4.077, "c": 12.122}, "sites": [["Y", "2g", 0, 0, 0.3292], ["Pd", "1c", 0.5, 0.5, 0], ["Pd", "2e", 0, 0.5, 0.5], ["Pd", "2h", 0.5, 0.5, 0.3313], ["Pd", "4i", 0, 0.5, 0.1603], ["In", "1a", 0, 0, 0]], "relaxed_in": "r²SCAN", "starting_structure": "a calculated one from the Alexandria database"}, "ground_state": {"method": "r²SCAN", "program": "our DFT code", "energy_above_hull_meV_per_atom": 9, "magnetic_order": "none"}, "run_times": {"this_property": ["Our DFT code, r²SCAN single point with Bader charges (12 atoms, 432 k-points): 61 s on 4 vCPUs (Intel Xeon)."]}}